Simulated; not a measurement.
{"formula": "Ag2WO4", "space_group": "Pnnm", "property": "band gap", "method": {"name": "HSE06, without phonons or spin–orbit coupling, but for the values that name the coupling", "program": "dft", "known_error": "In our tests on 25 oxides of early transition metals to which it gave 2 to 4 eV, HSE06 missed the measured gap, mostly an edge of absorption, by 0.4 eV on average, and was usually too wide."}, "notes": ["HSE06's band edges were sought on its k-mesh, at points where the ground state's bands lie at or near their edges, and where its own levels pointed to a narrower gap. So a place that symmetry doesn't fix is usually taken from those bands, and is only rough.", "The change that spin–orbit coupling makes to the gap is from HSE06 made self-consistent with it.", "Coordinates of k are in the reciprocal axes of the conventional cell."], "values": {"band_gap_eV": 2.9, "gap_type": "indirect, but nearly direct", "valence_top_at": "near k = (0, 0.26, 0)", "conduction_bottom_at": "zone-boundary point k = (0, 0.5, 0)", "least_direct_gap_eV": 2.92, "least_direct_gap_at": "near k = (0, 0.39, 0)", "band_gap_with_spin_orbit_eV": 2.85, "least_direct_gap_with_spin_orbit_eV": 2.86}, "measured": ["Measured on Ag2WO4 (Fd-3m): band gap 3.21 eV (powder, diffuse reflectance)."], "structure": {"cell": {"a": 6.169, "b": 10.135, "c": 12.126}, "sites": [["Ag", "2a", 0, 0, 0], ["Ag", "2c", 0, 0.5, 0], ["Ag", "4e", 0, 0, 0.2818], ["Ag", "8h", 0.0118, 0.2456, 0.1489], ["W", "4f", 0, 0.5, 0.3558], ["W", "4g", 0.4858, 0.7262, 0], ["O", "4g", 0.296, 0.3896, 0], ["O", "4g", 0.3391, 0.916, 0], ["O", "8h", 0.1655, 0.6535, 0.3896], ["O", "8h", 0.1857, 0.4227, 0.2637], ["O", "8h", 0.1822, 0.1748, 0.3867]], "relaxed_in": "r²SCAN", "starting_structure": "a calculated one from the Materials Cloud three-dimensional crystals database, as copied in the data set Massive Atomic Diversity"}, "ground_state": {"method": "r²SCAN", "program": "dft", "energy_above_hull_meV_per_atom": 0, "band_gap_eV": 1.87, "band_gap_with_spin_orbit_eV": 1.81, "magnetic_order": "none"}, "notes_on_the_results": {"notes": ["At their nearest, the two edges' k-points lie 0.15 Å⁻¹ apart."]}, "run_times": {"this_property": ["HSE06 single point with band energies, 2 runs (56 atoms, 8 k-points): 47 s (bands at 3 k-points) and 53 s (bands at 6 k-points) on 32 vCPUs (AMD EPYC).", "HSE06+SOC single point with band energies (56 atoms, 8 k-points, bands at 3 k-points): 6.9 min on 32 vCPUs (AMD EPYC).", "Together these used 4.6 vCPU-hours."]}}